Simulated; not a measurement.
{"formula": "Bi2MnCrO6", "space_group": "P1", "property": "orbital make-up of the electronic states", "method": {"name": "r²SCAN+U (U = 1.7 eV on Mn and 1 eV on Cr), with Löwdin's projections of the states", "program": "our DFT code", "known_error": "In our tests on eleven compounds of Cr to Ni, VASP's U, which acts on other orbitals than our DFT code's, gave the d states 1 to 9 points more of the valence edge, in one made the lowest empty state another band's, and moved the d states' centre up by up to 0.4 eV and the anion's p down by up to 0.6 in the five where those were compared, while another choice of orbitals often changes a share by 10 to 60% of itself."}, "notes": ["Our DFT code projects the states on free atoms' orbitals, made orthogonal by Löwdin's method, and our own script averages over energy, so counts and shares are approximate.", "A shell's centre is the mean energy of the middle 80% of its filled states, over all its element's atoms, and its marks are the means around their 10% and 90% points. Its count includes its share of the bonds, so a formally empty shell has one too.", "What a shell has below the lowest energy that is counted, as in the 2s bands of N, O and F, is left out, so its count can be short.", "Energies are from the valence-band top, and states are counted down to −12 eV, or −17 for Bi 6s. A shell may have gaps between its marks, so its centre is a mean and needn't be a level. Weight in a distant band can pull a mark far out, and the centre too.", "The U lowers the filled states of the shell that it acts on and raises the empty ones, so these figures depend on its size.", "The shares of the highest filled and the lowest empty state are means over any states that are degenerate with them. Those within 0.3 eV can differ, since a flatter band nearby can outweigh that state.", "The rest of the states lies in shells that aren't named, such as most elements' outer s, or in no orbital, as between the atoms. Most metals' empty p shells aren't projected on, so their neighbours' counts and shares take in part of that weight.", "These states are calculated without spin–orbit coupling, which would split Bi 6p.", "The remaining notes are on the crystal's structure and ground state.", "In our tests on oxides, the gap in r²SCAN with a U missed measured ones by 0.5 eV on average, and was about as often too wide as too narrow.", "r²SCAN+U can choose the wrong magnetic order, or give one to a crystal that really has none."], "caution": "The crystal's structure or ground state is in some doubt; see the notes after the results.", "values": {"filled_shells": {"Bi 6s": {"electrons_per_atom": 1.8, "centre_eV": -9.16, "lower_mark_eV": -10.7, "upper_mark_eV": -2.0}, "Bi 6p": {"electrons_per_atom": 1.3, "centre_eV": -4.48, "lower_mark_eV": -6.2, "upper_mark_eV": -1.8}, "Mn 3d": {"electrons_per_atom": 4.9, "centre_eV": -4.06, "lower_mark_eV": -6.1, "upper_mark_eV": -1.4}, "Cr 3d": {"electrons_per_atom": 4.1, "centre_eV": -2.6, "lower_mark_eV": -5.6, "upper_mark_eV": -0.5}, "O 2p": {"electrons_per_atom": 5.0, "centre_eV": -3.64, "lower_mark_eV": -6.1, "upper_mark_eV": -1.5}}, "shares_within_0.3_eV_of_the_valence_band_top_percent": {"O 2p": 50, "Cr 3d": 29, "Mn 3d": 12, "Bi 6s": 3, "Bi 6p": 2, "the rest": 3}, "shares_within_0.3_eV_of_the_conduction_band_bottom_percent": {"Mn 3d": 44, "O 2p": 26, "Cr 3d": 18, "Bi 6p": 2, "the rest": 9}, "shares_of_the_highest_filled_state_percent": {"O 2p": 51, "Cr 3d": 31, "Mn 3d": 7, "Bi 6s": 4, "Bi 6p": 3, "the rest": 4}, "shares_of_the_lowest_empty_state_percent": {"Mn 3d": 43, "Cr 3d": 26, "O 2p": 19, "Bi 6p": 2, "the rest": 10}, "other_spins_edge_below_the_valence_band_top_eV": 1.0, "other_spins_edge_above_the_conduction_band_bottom_eV": 1.51, "top_and_bottom_have_opposite_spins": false}, "structure": {"cell": {"a": 5.392, "b": 5.451, "c": 5.637, "alpha": 118.69, "beta": 117.7, "gamma": 90.14}, "sites": [["Bi", "1a", 0, 0, 0], ["Bi", "1a", 0.4858, 0.5043, 0.0018], ["Mn", "1a", 0.7693, 0.3329, 0.5554], ["Cr", "1a", 0.2806, 0.8421, 0.5664], ["O", "1a", 0.0765, 0.1501, 0.5602], ["O", "1a", 0.1155, 0.6424, 0.1063], ["O", "1a", 0.4506, 0.1083, 0.0492], ["O", "1a", 0.5474, 0.6088, 0.6616], ["O", "1a", 0.6112, 0.1161, 0.6637], ["O", "1a", 0.9645, 0.6384, 0.5547]], "relaxed_in": "r²SCAN+U (U = 1.7 eV on Mn and 1 eV on Cr)", "starting_structure": "a calculated one from the Alexandria database"}, "ground_state": {"method": "r²SCAN+U", "program": "our DFT code", "energy_above_hull_meV_per_atom": 41, "magnetic_order": "ferromagnetic"}, "notes_on_the_results": {"notes": ["The remaining notes are on the crystal's structure and ground state.", "The electrons with a U may settle in several states, and this is the lowest that a search found in this cell."]}, "run_times": {"this_property": ["Our DFT code, r²SCAN+U single point with density of states (10 atoms, 7×7×7 k-mesh, 1,872-point k-mesh for the density of states, spin-polarised): 2.8 min on 16 vCPUs (AMD EPYC)."]}}